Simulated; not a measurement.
{"formula": "MgNbO3F", "space_group": "C2/m", "property": "band gap under pressure", "method": {"name": "r²SCAN, from cells of slightly less and more volume with the shape and atoms relaxed, at 0 K", "program": "dft", "known_error": "In our tests of r²SCAN on nine mostly stiff crystals without moments, the gap's dE/d ln V was on average 1.0 eV from the measured one and its dE/dP 7 meV per GPa, though a soft crystal's error per GPa can be many times that."}, "notes": ["The remaining notes are on the crystal's structure and ground state.", "In a wide-gap oxide of Ti, V, Nb, Ta, Mo or W, the gap in r²SCAN is typically 0 to 15% below the measured edge of absorption, by our tests."], "caution": "Some of these results are doubtful; see the notes after them.", "structure": {"cell": {"a": 12.917, "b": 3.803, "c": 6.692, "beta": 106.01}, "sites": [["Mg", "4i", 0.0975, 0, 0.1972], ["Nb", "4i", 0.1844, 0, 0.7802], ["O", "4i", 0.063, 0, 0.8691], ["O", "4i", 0.1375, 0, 0.5074], ["O", "4i", 0.2661, 0, 0.1528], ["F", "4i", 0.3601, 0, 0.7989]], "relaxed_in": "r²SCAN", "starting_structure": "a calculated one from the Open Quantum Materials Database"}, "values": {"gap_slope_with_pressure_meV_per_GPa": null, "gap_slope_with_log_volume_eV": null, "least_direct_gap_slope_with_log_volume_eV": null, "hydrostatic_bulk_modulus_GPa": 119}, "ground_state": {"method": "r²SCAN", "program": "dft", "energy_above_hull_meV_per_atom": 49, "band_gap_eV": 4.89, "magnetic_order": "none"}, "notes_on_the_results": {"notes": ["With 2% less and more volume (steps of 0.02 in ln V), and the shape and atoms relaxed, the pressure changes by +2.49 and −2.27 GPa, which is a bulk modulus of 119 GPa. Each 1% of volume changes a by 0.46%, b by 0.22% and c by 0.34%, and the angles too.", "The r²SCAN gap changes by +12 meV when squeezed and by −28 meV when stretched. Those make no single slope. The squeezed side alone gives a dE/d ln V of −0.62 eV and the stretched side −1.39, and neither counts as a result.", "The least direct gap changes by +7 meV when squeezed and by −35 meV when stretched. Those make no single slope. The squeezed side alone gives a dE/d ln V of −0.37 eV and the stretched side −1.76, and neither counts as a result.", "The remaining notes are on the crystal's structure and ground state.", "The crystal's relaxation began in space group P-1 with 12 atoms in the primitive cell, and ended within 0.03 Å of the higher symmetry of space group C2/m."]}, "run_times": {"this_property": ["r²SCAN relaxation in a fixed cell, 9 runs (12 atoms, 240 k-points): from 7 s (3 steps) to 25 s (6 steps) on 16 vCPUs (AMD EPYC), summing to 2.2 min.", "r²SCAN single point with band energies, 3 runs (12 atoms, 60 k-points, bands at 73 k-points): 12 to 20 s each on 4 vCPUs (AMD EPYC), summing to 52 s.", "Together these used 39 vCPU-minutes."]}}